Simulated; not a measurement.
{"formula": "Li2Si2O5", "space_group": "Ccc2", "property": "spin–orbit splittings at the band edges", "method": {"name": "r²SCAN with spin–orbit coupling", "program": "dft", "known_error": "In our tests on 11 semiconductors with no atom heavier than tellurium, r²SCAN's split-off energies were typically 5% under the measured ones (in Carrier and Wei, arXiv:cond-mat/0403409), while its gaps are usually too narrow, and its spin splittings have had only one test against measurement (Sakano et al., arXiv:1205.3005)."}, "notes": ["The bands, and so the gap, were made self-consistent with spin–orbit coupling, with no atom moved.", "Coordinates of k are in the reciprocal axes of the conventional cell.", "The remaining notes are on the crystal's structure and ground state.", "The gap in r²SCAN is typically 20 to 30% too narrow, by our tests."], "structure": {"cell": {"a": 5.805, "b": 14.633, "c": 4.779}, "sites": [["Li", "8d", 0.1518, 0.0572, 0], ["Si", "8d", 0.1557, 0.3521, 0.5021], ["O", "4c", 0.25, 0.25, 0.5604], ["O", "8d", 0.0942, 0.3626, 0.1664], ["O", "8d", 0.169, 0.0713, 0.5972]], "relaxed_in": "r²SCAN", "starting_structure": "a measured one from the Crystallography Open Database"}, "values": {"r²SCAN_gap_without_the_coupling_eV": 5.95, "r²SCAN_gap_with_the_coupling_eV": 5.95, "valence_top_at": "near k = (0.39, 1, 0)", "conduction_bottom_at": "Γ", "valence_spin_splitting_meV": 4, "conduction_spin_splitting_meV": 0, "conduction_spin_splitting_coefficient_α_eV_Å": "under 0.05"}, "ground_state": {"method": "r²SCAN", "program": "dft", "energy_above_hull_meV_per_atom": 0, "magnetic_order": "none"}, "notes_on_the_results": {"notes": ["Without the coupling, neither edge is a threefold level that lies clear of the other bands, so no split-off energy is given.", "Spins at the valence edge: the band's two branches lie 4.1 meV apart. The edge is a valley away from the k-points at which time reversal makes them meet, so it has no linear coefficient.", "Spins at the conduction edge: the band's two branches lie within 1 meV of each other. Near Γ they have no splitting that is linear in k, or one with a coefficient under 0.05 eV Å."]}, "run_times": {"this_property": ["r²SCAN+SOC single point with band energies (18 atoms, 48 k-points, with a search for the band edges over many further k-points): 41 s on 16 vCPUs (AMD EPYC)."]}}